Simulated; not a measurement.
{"formula": "YF3", "space_group": "Pnma", "property": "point defect", "of": {"defect": "interstitial Li"}, "method": {"name": "DD-RSH-CAM supercell at one k-point, with the atoms relaxed from where r²SCAN left them after a search in PBEsol, and corrected for its size", "program": "VASP 6.6.1, with our DFT code for the band gap and the permittivities, and pydefect 0.10.1 for the correction", "known_error": "This sort of defect wasn't checked systematically, but donors' levels deeper than 0.1 eV were 0.4 eV from measured ones on average, and anion vacancies' 0.2 eV; those tests had no relaxation in the hybrid."}, "notes": ["Charges from +1 to −3 were calculated, in a supercell of 96 atoms whose images lie 10.3 Å apart. There, at one mean-value k-point, away from Γ, VASP relaxed 26 defect structures with PBEsol, and then, with r²SCAN, the best at each charge that the defect held. A relaxation stops, often at its first step in the second functional, once it is predicted to gain under 4 meV more in the first or 8 meV in the second, and that gain is counted. One that runs out of steps may have up to 50 meV left. The size correction (after Kumagai and Oba) uses a static permittivity of 9.2 to 14.1 by axis.", "The study in r²SCAN has these doubts. A charge more negative than 0 would be unusual for this defect, and isn't counted. Its last electrons may be trapped on the host's atoms beside it. Whether a charge more negative than 0 is stable isn't known, since that turns on an energy that this method can't give. The hybrid started only from its structures, so a level beside a charge of −1 isn't settled here either.", "Only its likeliest places were calculated, so a lower one may have been missed. Only the nearest neighbours are listed, so longer bonds may be left out.", "In our tests on seven alkali halides, DD-RSH-CAM's gap was within 0.45 eV of the measured one in five, and 0.8 and 1.3 eV too wide in the two fluorides. So this gap may be too wide, and levels may lie nearer one edge or both than is given.", "The remaining notes are on the crystal's structure and ground state.", "The gap of a halide in r²SCAN is typically 25 to 35% too narrow, by our tests."], "caution": "Some of these results are doubtful; see the notes after them.", "structure": {"cell": {"a": 6.378, "b": 6.862, "c": 4.375}, "sites": [["Y", "4c", 0.1311, 0.25, 0.0621], ["F", "4c", 0.4775, 0.25, 0.912], ["F", "8d", 0.1653, 0.5632, 0.8798]], "relaxed_in": "r²SCAN", "starting_structure": "a measured one from the Crystallography Open Database"}, "values": {"host_band_gap_eV": 13.55, "stable_charges": [1, 0], "further_charges_may_be_stable": true, "transition_levels": [{"charges": "+1/0", "above_valence_band_eV": 11.69, "below_conduction_band_eV": 1.86}], "capture_of_a_carrier": {"charge_before": 0, "captures": "hole", "zero_phonon_line_eV": 11.69, "relaxation_energy_eV": 1.62, "mean_phonon_energy_meV": 52, "huang_rhys_factor": 31.4, "classical_barrier_to_nonradiative_capture_eV": 15.66, "emission_peak_if_radiative_eV": 10.07, "emission_width_at_300_K_eV": 0.78}}, "ground_state": {"method": "r²SCAN", "program": "our DFT code", "energy_above_hull_meV_per_atom": 0, "magnetic_order": "none"}, "notes_on_the_results": {"notes": ["VASP then relaxed the perfect cell and five of the defect's structures in DD-RSH-CAM, on the same lattice. The perfect cell's atoms moved by up to 0.08 Å, which gained 0.20 eV, and the defect's structures were given the same moves beforehand. The valence-band top is the perfect cell's highest level, moved by r²SCAN's step from its k-point to the true top. The gap of 13.55 eV is DD-RSH-CAM's by our DFT code on r²SCAN's structure, less the 0.08 eV by which relaxing narrowed it at the cell's k-point. DD-RSH-CAM's share of exact exchange falls from 100% at short range to 39% at long range, which is the inverse of the crystal's electronic permittivity, and is half way between at 0.3 Å.", "With r²SCAN, VASP also ran the states that are stable or nearly so in a larger supercell, of 192 atoms whose images lie 13.7 Å apart, but at a charge of −2, a carrier that was held in the first cell didn't stay localised there. So they all keep the first cell's energies, of which that state's is less sure than usual.", "As the Fermi level rises through the gap, the defect's charge seems to go from +1 to 0, then −3. (+1/0) lies 11.69 eV above the valence-band top and 1.86 eV below the conduction-band bottom. (0/−3) isn't settled, and came out 12.04 eV above the valence-band top and 1.51 eV below the conduction-band bottom. It takes more than one electron at once (negative U), and there the charge −1 lies 0.08 eV higher and −2 lies 0.19 eV higher.", "Counting from the valence-band top, the study from r²SCAN's energies, in HSE06's gap of 10.3 eV, has (+1/0) at 9.05 eV; (0/−1) at 9.44 eV; (−1/−2) at 9.48 eV; (−2/−3) at 9.63 eV. That puts (+1/0) 1.20 eV, (0/−1) 0.82 eV, (−1/−2) 0.78 eV and (−2/−3) 0.63 eV below HSE06's conduction-band bottom. Not all of that study's levels are settled.", "At a charge of +1, it has 6 F at 1.80 to 2.15 Å. At a charge of 0, with one unpaired electron and 87% of the atoms' spin on one Y, it has 5 F at 1.81 to 1.95 Å. At a charge of −3, it has 6 F at 1.75 to 2.12 Å, and one F atom has moved 1.2 Å off its site.", "At a charge of −1 it can rearrange, but the best such structure that was found misses being stable by 0.08 eV where it comes nearest: it has 5 F at 1.80 to 1.92 Å, and one F atom has moved 0.7 Å towards it.", "The defect's own relaxation in DD-RSH-CAM gained 0.06 eV at +1, 0.13 eV at 0, 0.14 eV at −1, 0.18 eV at −2 and 0.29 eV at −3.", "At a charge of 0 the defect can capture a hole from the valence-band top, which frees 11.69 eV. The atoms then move, by 2.9 amu^½ Å in mass-weighted distance, and give 1.62 eV to phonons, so the emission peaks at 10.07 eV. Of that relaxation, 0.50 eV is the correction for the cell's size, mostly for the ions' polarisation beyond it. The motion and its forces are only those within the cell. By the forces that set off that motion, the phonons' mean energy is 52 meV, and so the Huang–Rhys factor is 31. That makes the band 0.68 eV wide at half its height in the cold, and 0.78 eV at 300 K. The two states' parabolas cross 15.7 eV up, which is the classical barrier to capture without light. Any error in DD-RSH-CAM's gap passes into these energies. Stiff modes rule the phonons' mean energy, so the Huang–Rhys factor is a lower bound. This hybrid's light wasn't checked against measurement.", "At a charge of −3 at least one starting structure didn't settle, or rearranged the whole cell, and is left out."]}, "run_times": {"this_property": ["Our DFT code, r²SCAN DFPT permittivity and Born charges with their ground state (16 atoms, 48 k-points, further k-points of its own for the field's response): 20 s on 4 vCPUs (Intel Xeon Platinum 8259CL).", "Our DFT code, RPA@r²SCAN dielectric matrix at one q-point with its ground state (16 atoms, 2 k-points, 799 empty bands, 150 eV screening cutoff): 10 s on 16 vCPUs (AMD EPYC).", "Our DFT code, DD-RSH-CAM single point (16 atoms, 45 k-points): 24 s on 16 vCPUs (AMD EPYC).", "Our DFT code, DD-RSH-CAM's screened stand-in single point with band energies (16 atoms, 45 k-points, bands at 8 k-points): 73 s on 16 vCPUs (AMD EPYC).", "Our DFT code, r²SCAN single point (16 atoms, 48 k-points): 14 s on 4 vCPUs (Intel Xeon).", "Our DFT code, HSE06 single point with band energies (16 atoms, 45 k-points, bands at 8 k-points): 62 s on 16 vCPUs (AMD EPYC).", "Our DFT code, r²SCAN single point with band energies (16 atoms, 108 k-points, bands at 4 k-points): 7 s on 4 vCPUs (AMD EPYC).", "Our DFT code, r²SCAN DFPT Γ-point phonons, permittivity and Born charges with their ground state (16 atoms, 48 k-points, further k-points of its own for the field's response): 24 s on 16 vCPUs (AMD EPYC).", "pydefect, finite-size charge corrections, 38 runs: 2 to 4 s each on 4 vCPUs, summing to 90 s.", "Its runs, timed or not, include those on the perfect crystal, and the semilocal search for the defect's structures."]}}